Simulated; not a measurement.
{"formula": "CuMgVO4", "space_group": "Cmcm", "property": "lattice thermal conductivity", "of": {"temperature_K": 600}, "method": {"name": "the phonons' Boltzmann equation with three-phonon, four-phonon and isotope scattering, and wave-like tunnelling between branches, on forces from r²SCAN", "program": "The DFT code, phono3py 4.13 and FourPhonon 1.3, with our own scripts for the force constants", "known_error": "In our tests near 300 K, some in PBEsol, crystals that were too anharmonic for this method or had imaginary modes came out at 0.3 to 4 times the measured value."}, "notes": ["The crystal is taken as perfectly ordered, and any mixing of its elements on one kind of site, as in a solid solution, would usually lower the conductivity, and greatly if their masses differ widely.", "Wavevectors q are in the reciprocal axes of the conventional cell. After ≡ comes the shortest equivalent one.", "The remaining notes are on the crystal's structure and ground state.", "r²SCAN binds monovalent Cu in oxides too weakly against divalent Cu and the metal, by about 0.1 eV for each Cu atom in our test against measurement. So it makes Cu₂O unstable against CuO and Cu, though the real one is stable.", "r²SCAN puts Cu's and Ag's filled d levels too high, so such a compound's gap is typically 0.8 to 1.5 eV too narrow, and can close."], "caution": "Some of these results are doubtful; see the notes after them.", "values": {"conductivity_W_per_m_K": null}, "structure": {"cell": {"a": 5.7, "b": 8.624, "c": 6.246}, "sites": [["Cu", "4c", 0, 0.3362, 0.25], ["Mg", "4a", 0, 0, 0], ["V", "4c", 0, 0.6436, 0.25], ["O", "8f", 0, 0.2412, 0.5299], ["O", "8g", 0.2479, 0.0231, 0.25]], "relaxed_in": "r²SCAN", "starting_structure": "a calculated one from the Materials Project"}, "ground_state": {"method": "r²SCAN", "program": "dft", "energy_above_hull_meV_per_atom": 19, "magnetic_order": "none"}, "notes_on_the_results": {"notes": ["The conductivity isn't settled, since at 600 K the calculated widths of its phonons are on average 25.2% of their frequencies, counting none as over 100%, and we trust this perturbation theory only up to 8%. Without four-phonon scattering, whose calculated rates are unsure once they are so high, the mean width would be 12.9%. The fitted force constants give no imaginary phonon.", "The solution itself came to 1.08 W/(m K), as a mean over directions. That and the figures below may be far off, and count as no values. In our tests, crystals that were too anharmonic mostly came out at 0.4 to 0.9 times their measured conductivities, but CuI at 4 times. The force constants were fitted to the forces in 100 randomly displaced supercells, with Born charges found by perturbation theory with r²SCAN.", "By direction, the solution came to 1.04 W/(m K) along a, 0.98 along b and 1.21 along c.", "The heat capacity is 3.48 MJ/(m³ K). In displacements as large as classical thermal motion's, the cubic forces are 25% of the harmonic ones. The strongest bonds set that figure, which says little of a loosely held atom. Over all the modes, most of which carry little heat, the phonons' widths are on average 25.2% of their frequencies, and would be 12.9% without four-phonon scattering. Four-phonon collisions make 38% of the scattering of those that carry the heat.", "Half of the heat is carried by phonons below 161 cm⁻¹, and nine tenths below 369, in a spectrum that reaches 901 and whose widest gap runs from 508 to 679. Half is carried by free paths of over 0.52 nm, in modes that hold 4.8% of the heat capacity. Half is carried by phonons that are faster than 2.3 km/s, and half by those that live longer than 0.23 ps. These medians follow whichever modes still carry the heat, so more scattering can raise them.", "By frequency, in steps of 100 cm⁻¹ from zero, the shares of the heat are 33, 28, 18, 12, 2, 0, 0 and 2%, with 3% above 800. By branch, counted from the lowest at each wavevector, the first 6 carry 6, 20, 2, 1, 4 and 2%, and the other 36 together 64%.", "These are the 8 modes with the largest shares of the heat on this mesh of 630 wavevectors, each with its number of equivalent wavevectors, its frequency, speed and lifetime, and their joint share: branch 2 at q = (0, 1/5, 0), ×2, 27 cm⁻¹, 3.3 km/s, 18 ps, 8.1%; branch 2 at q = (1/9, 0, 0), ×2, 21 cm⁻¹, 3.1 km/s, 13 ps, 4.1%; branch 2 at q = (0, 0, 1/7), ×2, 27 cm⁻¹, 3.3 km/s, 5.5 ps, 2.5%; branch 2 at q = (0, 1/5, 1/7), ×4, 35 cm⁻¹, 2.9 km/s, 3.0 ps, 1.8%; branch 1 at q = (1/9, 0, 0), ×2, 20 cm⁻¹, 3.1 km/s, 3.0 ps, 0.9%; branch 1 at q = (1/9, 0, 1/7), ×4, 33 cm⁻¹, 3.0 km/s, 1.4 ps, 0.9%; branch 2 at q = (2/9, 0, 0), ×2, 40 cm⁻¹, 2.8 km/s, 3.9 ps, 0.8%; branch 1 at q = (0, 0, 1/7), ×2, 24 cm⁻¹, 2.9 km/s, 2.0 ps, 0.7%. The modes nearest Γ also stand for the longer waves that the mesh misses, so their shares, and those of the lowest frequencies, depend on the mesh. The four-phonon rates are sampled at random, so the lifetime and share of a mode that is scattered mostly that way can be far off.", "It would be 36% higher without four-phonon scattering, the same with one isotope of each element, and the same by relaxation times, which treat every collision as resisting the flow. Tunnelling between modes gives 62% of it, or 0.67 W/(m K), which is left out of the shares of the heat above. Our own correction for the longest sound waves, which phono3py's mesh samples poorly, gives 3% of the conductivity. In grains of 100 nm, whose walls scatter every phonon, it is 1.05 W/(m K), or 97% as much. Of the heat in those grains, tunnelling aside, half is carried below 169 cm⁻¹ and nine tenths below 377, and the lowest three branches carry 24%. With the bulk crystal's tunnelling, the conductivity within such a grain is 1.02 W/(m K) along a, 0.93 along b and 1.20 along c. Tunnelling isn't calculated again for the mean values without four-phonon scattering, with one isotope of each element and in grains, but is held at 0.67 W/(m K).", "By the fitted force constants, the lowest optical mode at Γ is 57 cm⁻¹, moving the atoms mostly along a, with 68% of its kinetic energy on Cu, 16% on O and 14% on V; and the lowest mode of the waves that double the cell, at the zone-boundary point q = (1, 0, 0) ≡ (0, 1, 0), is 45 cm⁻¹, moving the atoms mostly along a, with 96% of its kinetic energy on Cu.", "At 600 K its phonons are strongly damped. Heat then also shifts their frequencies, which is left out, and can change the value by a third or more.", "A separate calculation of its harmonic spectrum, by frozen waves, found no imaginary mode at its own wavevectors."]}, "run_times": {"this_property": ["Drawing of randomly displaced supercells: 3 s on 4 vCPUs (Intel Xeon).", "r²SCAN single point, 92 runs: from 9 s (42 atoms, 18 k-points) to 34 s (70 atoms, 16 k-points) on 16 vCPUs (AMD EPYC), summing to 25 min.", "r²SCAN single point, 12 runs (42 atoms): from 19 s (2×2×2 k-mesh) to 43 s (12 k-points) on 4 vCPUs (AMD EPYC), summing to 5.7 min.", "r²SCAN DFPT permittivity and Born charges with their ground state (14 atoms, 128 k-points, further k-points of its own for the field's response): 15 s on 16 vCPUs (AMD EPYC).", "phono3py and FourPhonon, phonon Boltzmann transport with three-phonon scattering and randomly sampled four-phonon processes, after a fit of force constants to given forces (14 atoms, 630 three-phonon q-points): 5.5 min on 16 vCPUs (Intel Xeon).", "Together these used 8.5 vCPU-hours."]}}